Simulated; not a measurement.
{"material": "amorphous B₅₇Ca₁₈Si₁₆Al₉ oxide", "nominal_atomic_percent": {"Al": 3.61, "B": 22.89, "Ca": 7.23, "O": 59.84, "Si": 6.43}, "how_its_cells_were_made": "The learned potential PET-MAD-S 1.6 cooled 6 melts of about 98 atoms (starting temperature 2700 to 3500 K) at 74 to 95 K/ps, with its pressure corrected to DFT's, to 45% of their starting temperature, and then to 300 K in a few ps. VASP, in r²SCAN+rVV10 without spin, then relaxed each glass's atoms and volume at 0 K. Springs kept the hot anions from pairing. So fast a quench leaves more disorder than a real glass has, and the composition may really crystallise or unmix.", "cell": "Number 3 of 6. One cell's values scatter about the glass's.", "atoms_in_the_cell": {"Al": 4, "B": 22, "Ca": 7, "O": 58, "Si": 6}, "structure": {"method": "A learned potential's quench, last relaxed in r²SCAN+rVV10 by our DFT code.", "cubic_cell_side_angstrom": 10.552, "positions_angstrom": {"Al": [[3.78, 8.5, 1.81], [3.09, 9.64, 6.92], [0.76, 4.84, 6.94], [6.46, 5.21, 5.89]], "B": [[2.36, 7.55, 8.86], [5.84, 3.27, 9.28], [8.03, 3.82, 9.89], [4.13, 3.5, 1.82], [0.91, 5.81, 9.75], [7.13, 7.46, 8.69], [9.18, 4.6, 3.41], [5.82, 2.26, 3.14], [5.57, 0.35, 8.23], [10.43, 10.32, 0.54], [9.87, 0.22, 8.76], [5.2, 2.38, 7.07], [7.68, 2.86, 4.59], [8.6, 4.77, 7.58], [5.27, 9.95, 0.94], [6.05, 8.13, 3.08], [1.09, 8.51, 1.81], [6.18, 1.0, 10.3], [1.98, 2.48, 1.11], [0.94, 7.61, 6.21], [3.27, 5.81, 1.41], [7.24, 6.17, 3.41]], "Ca": [[9.18, 1.95, 2.15], [5.82, 6.28, 0.22], [7.99, 8.61, 1.21], [2.57, 0.26, 9.68], [0.17, 3.02, 9.79], [3.24, 7.25, 4.81], [6.41, 10.4, 5.07]], "O": [[10.17, 7.79, 6.6], [4.34, 2.54, 6.05], [7.37, 5.24, 7.35], [9.61, 9.46, 8.56], [4.06, 10.44, 5.53], [1.31, 3.2, 6.72], [0.94, 4.98, 8.71], [1.41, 6.3, 6.11], [4.29, 8.24, 6.62], [8.01, 1.8, 5.58], [4.09, 4.73, 1.13], [2.32, 1.74, 4.73], [5.77, 7.1, 8.61], [2.2, 5.7, 2.27], [8.52, 3.04, 0.3], [7.71, 7.33, 9.89], [9.6, 4.82, 6.69], [0.15, 7.47, 1.89], [6.94, 9.08, 3.35], [4.94, 1.4, 3.77], [0.04, 0.55, 9.89], [2.3, 2.35, 10.34], [5.68, 8.67, 0.92], [2.03, 0.65, 7.2], [6.53, 0.19, 9.25], [7.15, 2.05, 3.38], [0.7, 2.38, 1.51], [6.17, 0.47, 1.01], [8.98, 3.44, 4.06], [3.05, 2.74, 2.01], [6.7, 3.72, 5.05], [5.58, 2.2, 10.09], [9.32, 10.4, 1.24], [4.85, 5.79, 6.36], [7.66, 8.02, 7.55], [5.96, 1.21, 7.2], [9.49, 1.23, 7.92], [8.63, 9.98, 6.2], [3.3, 6.62, 8.46], [2.33, 8.83, 8.48], [5.38, 3.26, 2.32], [8.86, 4.17, 8.85], [5.31, 3.36, 8.03], [3.68, 6.98, 0.89], [0.39, 5.29, 0.4], [1.77, 8.63, 5.88], [2.19, 8.48, 2.58], [6.66, 4.24, 9.81], [4.7, 8.15, 3.31], [6.96, 6.4, 4.69], [0.01, 1.18, 5.54], [10.45, 5.0, 3.06], [8.17, 5.35, 2.87], [6.58, 6.93, 2.44], [0.95, 9.53, 0.86], [3.91, 10.12, 1.02], [4.37, 10.37, 8.3], [1.38, 7.09, 9.75]], "Si": [[9.18, 0.99, 6.29], [1.44, 1.72, 6.13], [0.61, 5.88, 1.92], [3.85, 1.38, 4.98], [9.05, 8.74, 7.2], [4.58, 6.93, 7.48]]}}, "density": {"method": "The volume that VASP's r²SCAN+rVV10 gave after the learned potential's quench.", "known_error": "It was 4% from the measured density (root mean square) in 45 oxide glasses and dense films.", "g_per_cm3": 2.43}, "thermal_conductivity": {"method": "Calculated by the harmonic theory of Allen and Feldman, in r²SCAN+rVV10 without spin, by our plane-wave PAW DFT code. That relaxed the cell's atoms again at its volume, to 0.003 eV/Å, and found its force constants by perturbation theory, at 500 eV and Γ. They were interpolated to 4×4×4 wavevectors, with the long-ranged forces of the Born charges. A mode's diffusivity sums its couplings to the others by the heat flux, and we gave that sum's delta function a Gaussian's standard deviation of 1.8 meV, which is four spacings of the lower half of the modes. The modes have Bose–Einstein statistics, and the structure is frozen at every temperature. Anharmonicity, the long free paths of sound waves, any electrons' heat and a film's interfaces are left out.", "known_error": "It usually reads low, and it failed its check on films. For about 55 bulk oxide glasses at room temperature, it gave a median 0.8 of the measured value, and 0.65 to 1.1 for eight in ten. About a quarter of those were measured as diffusivities, which we multiplied by our own heat capacities. For 19 oxide and nitride films the median was 0.8 too, but that range was 0.5 to 1.6, and it predicted the changes between one laboratory's films no better than assuming none. In–Zn and In–Ga–Zn oxides read 0.45 to 0.75, and no oxide of Hf or Zr could be checked. Other temperatures are nearly unchecked, and the cold values can be much lower still, as Si₃N₄'s was at 100 K.", "at_300_k_w_per_m_k": 0.725, "along_x_y_and_z_at_300_k_w_per_m_k": [0.809, 0.761, 0.604], "by_temperature_w_per_m_k": {"100 K": 0.386, "150 K": 0.517, "200 K": 0.607, "250 K": 0.674, "300 K": 0.725, "400 K": 0.798, "500 K": 0.847, "600 K": 0.881}}, "dielectric_response": {"method": "Perturbation theory in r²SCAN+rVV10 by our DFT code, on a shifted 2×2×2 mesh, with the ions' part from the harmonic modes at Γ. One soft mode can dominate that part in a cell.", "known_error": "These weren't themselves checked against measurements. In 356 oxide cells both constants were a median 2% above those of a method in VASP, whose static constant erred by about 25% against measured oxides. That one was 1.6 to 1.8 times too high for five of nine films with much La or Zr, and only 0.4 to 0.6 of the four highest measured constants, those of Nb₂O₅, SrTa₂O₆, LaLuO₃ and a bismuth borate.", "electronic_dielectric_constant": 2.45, "static_dielectric_constant": 6.33, "mean_born_charges_e": {"Al": 2.8, "B": 2.16, "Ca": 2.37, "O": -1.63, "Si": 3.18}}, "run_times": ["r²SCAN+rVV10 relaxation, perturbation theory with a field and Allen–Feldman sums in our DFT code (97 atoms): 321 s on 16 vCPUs (AMD EPYC)."]}